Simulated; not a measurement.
{"material": "amorphous SiO₂/largely crystalline HfO₂ with an oxide layer of 50% Nd and 50% Sc, at 3.6×10¹⁴ cations/cm²", "family": "thinner and thicker dipole layers between amorphous silica and largely crystalline hafnia", "design": {"dopant": "Sc", "codopant": "Nd", "share": 50, "cations": 4}, "added_cations_1e14_per_cm2": {"Nd": 1.81, "Sc": 1.81}, "method": "Learned potentials made this structure. NEP89 quenched the two films, and PET-MAD relaxed them, and then, with every mass set to 25 u, melted the middle of the stack at 5000 K, held it at 3200 K for 4.5 ps, cooled it to 1400 K in 9 ps and then to 100 K, and relaxed it. r²SCAN in our DFT code at 500 eV (PAW, Γ point, dipole correction) then relaxed it for up to 12 steps, towards 0.12 eV/Å. Atoms tagged 0 stayed where the potentials put them, and those tagged 2 moved as one body. The undoped stacks' and crystalline oxides' values were calculated beforehand in our DFT code, with the same PAW files. A threshold shift is the vacuum step of a blank, which is the same stack with a layer of HfO₂, less this stack's. The learned potential is poor for open 4f shells, so it melted La in place of Nd, and only the DFT relaxation tells the two apart. There Nd is trivalent, with its 4f electrons held in the core, so their levels are left out of the gap. The blank's layer has as many cations as this one. What HSE06 adds to the blank is taken from a blank with eight. No cell was tested for whether bonds still join the silica to the hafnia.", "check_against_measurements": "At this dose the method failed its check. With La, Al and Y, mean shifts from the blank were 0.165 V off, where predicting no shift gives 0.166, though the three came out in the measured order. From the stack with no layer, which wasn't the check's zero, they were 0.05 V off. The measured values were interpolated or scaled from other doses, and the other elements and quantities are unchecked at this one. No measured shift was compared for Nd. Measured with Sc alone, in other stacks: −0.05 V for a whole film of its oxide, with fixed charge taken out (Adachi et al., ECS Transactions 11(4), 157, 2007).", "limits": "There is no silicon channel, gate metal or fixed charge, and the layer was put at the interface by hand. The potentials have no explicit long-range electrostatics. PET-MAD's energies favour large dipoles more than r²SCAN's do, so it probably exaggerates differences between layers. The slab's free faces can set its gap. The melt's height is fixed by an assumed volume for each oxide, which the added thickness mostly repeats.", "note": "This is one small glass. Its step scatters from glass to glass by 0.6 to 1.2 V, depending on the layer, so only the mean of many is a prediction. A state's shares are as our DFT code divides it among the atoms, and another division would give other shares.", "caution": "Some of these results are doubtful; see the notes after them.", "zero_of_the_shifts": "The blank only adds HfO₂ to HfO₂, which should shift nothing, yet its vacuum step lies 0.21 ± 0.05 V from that of the stack with no layer, for an unknown cause. So the zero of these shifts is unsure by about that much, and those from the blank were mostly more negative than the measured ones.", "threshold_shift_of_all_cells_V": {"mean": -0.239, "standard_error": 0.07, "cells": 127, "mean_from_the_stack_with_no_layer": -0.028}, "r2SCAN": {"vacuum_step_hafnia_less_silica_eV": -1.019, "slab_gap_eV": 4.423, "highest_filled_state_shares": {"O": 0.94, "Si": 0.0, "Hf": 0.04, "Sc": 0.0, "Nd": 0.01}, "lowest_empty_state_shares": {"O": 0.38, "Si": 0.01, "Hf": 0.56, "Sc": 0.0, "Nd": 0.05}, "threshold_shift_V": -0.86, "largest_force_left_eV_per_angstrom": 0.103, "dopants": {"Nd": {"effective_coordination_number": 4.66, "oxygen_bond_angstrom": 2.389, "share_of_its_oxygens_on_Si": 0.54, "share_of_its_oxygens_on_Hf": 0.54}, "Sc": {"effective_coordination_number": 4.93, "oxygen_bond_angstrom": 2.087, "share_of_its_oxygens_on_Si": 0.44, "share_of_its_oxygens_on_Hf": 0.67}}, "Si_O_Si_bridges": 43, "oxygens_on_one_Si": 10, "O_O_bonds": 0}, "structure_from_the_learned_potentials": {"cell_angstrom": [10.5, 10.5, 28.0], "elements": "O Si Si O O Si Si O O Si O O O O O O Si Si O O O O O Si O O O O O Si O O Si Si Si O O O O O Si O Si O O Si O Si O O O O O O Si Si Si O Si O Si O O O O O Si Si Si O O O O O Hf O O O O O Hf O Hf O Hf O O O O Hf O O O O O Hf O Hf Hf O Hf O O Hf Hf O O O O Hf O O Hf O O Hf Hf O Hf Hf O Hf Hf O O O Hf O O O O Hf O Hf O O Hf Hf O O O O O O O O Sc Nd Nd O O O Sc O", "tags": "1000100101101101111100110000111110100111001011001001100111001011001001112222122121212212112222211222212112121122122112121111112121122112221111111111111111", "positions_angstrom": [[1.33, 1.625, 10.706], [0.858, 0.258, 6.644], [0.683, 7.931, 6.296], [0.767, 7.976, 7.926], [7.254, 4.108, 12.468], [5.648, 7.048, 6.55], [1.409, 3.101, 6.709], [5.329, 4.023, 14.121], [6.904, 7.275, 5.498], [5.04, 1.491, 10.684], [10.259, 10.104, 11.944], [8.52, 2.298, 8.171], [6.672, 1.851, 13.767], [7.822, 9.425, 11.576], [2.857, 6.079, 8.015], [5.227, 0.035, 11.515], [4.802, 5.573, 14.145], [6.048, 3.102, 13.019], [9.526, 7.433, 11.177], [1.725, 9.435, 10.427], [10.346, 3.455, 6.45], [1.143, 9.414, 5.762], [2.154, 0.338, 12.91], [9.349, 9.042, 11.024], [4.306, 6.373, 5.894], [8.108, 4.556, 6.95], [7.948, 8.412, 7.583], [8.141, 2.042, 5.698], [5.519, 7.83, 11.413], [7.548, 2.53, 9.439], [9.54, 4.804, 11.356], [0.727, 5.974, 9.723], [4.008, 7.259, 11.833], [8.178, 8.204, 5.962], [6.216, 9.243, 11.122], [1.36, 10.481, 8.166], [1.685, 6.778, 5.768], [3.7, 1.748, 9.809], [6.356, 9.361, 9.542], [3.452, 7.057, 17.721], [8.206, 0.493, 6.252], [6.148, 6.028, 7.698], [8.733, 3.538, 11.965], [6.993, 0.261, 7.346], [5.08, 2.653, 11.8], [1.336, 0.157, 11.528], [1.627, 2.932, 8.296], [8.802, 3.104, 6.775], [9.822, 9.372, 9.517], [5.395, 8.51, 7.28], [6.852, 3.969, 9.201], [8.46, 2.455, 10.774], [3.18, 6.769, 10.5], [9.749, 0.4, 6.766], [2.838, 5.842, 6.422], [2.287, 2.604, 9.764], [9.706, 6.037, 10.317], [5.481, 3.115, 17.106], [6.639, 9.308, 8.015], [1.596, 1.596, 6.076], [3.308, 8.442, 16.831], [2.412, 4.269, 6.136], [6.216, 9.444, 13.958], [6.312, 1.528, 9.688], [9.667, 7.594, 5.772], [8.064, 9.692, 5.257], [2.35, 5.713, 9.579], [0.899, 9.18, 9.017], [7.376, 5.182, 8.267], [8.536, 5.954, 9.166], [3.596, 9.726, 17.859], [2.604, 4.18, 10.158], [4.557, 6.533, 20.932], [4.227, 8.282, 22.743], [3.078, 10.033, 22.317], [7.036, 4.783, 22.696], [5.61, 4.96, 19.07], [9.48, 8.286, 22.74], [7.079, 10.036, 20.737], [0.55, 1.365, 19.123], [0.415, 1.283, 21.21], [1.99, 3.132, 14.692], [5.672, 4.782, 21.218], [8.063, 4.757, 18.152], [3.082, 3.032, 22.314], [1.784, 4.788, 22.693], [1.715, 8.785, 16.57], [7.084, 6.527, 20.735], [6.348, 9.968, 16.86], [7.302, 9.928, 18.628], [4.555, 3.033, 20.924], [4.553, 10.036, 20.932], [9.806, 6.536, 20.927], [1.782, 1.283, 22.683], [9.479, 4.788, 22.743], [1.57, 10.168, 18.396], [1.552, 1.126, 16.916], [8.335, 6.533, 22.32], [5.67, 1.285, 21.222], [9.477, 1.279, 22.738], [8.333, 3.034, 22.325], [8.492, 8.015, 18.224], [1.829, 3.037, 20.73], [4.631, 1.005, 17.255], [6.472, 8.213, 15.486], [7.085, 3.034, 20.739], [0.391, 3.37, 17.012], [9.805, 3.037, 20.935], [8.208, 2.623, 16.466], [10.007, 8.152, 16.869], [9.799, 10.033, 20.922], [7.038, 8.283, 22.689], [1.759, 2.952, 18.579], [1.829, 10.03, 20.73], [1.834, 6.533, 20.73], [7.208, 2.935, 18.322], [7.173, 6.504, 18.663], [4.224, 1.288, 22.742], [1.363, 4.621, 15.726], [3.081, 6.532, 22.318], [6.129, 6.48, 14.406], [4.674, 5.052, 17.259], [1.704, 6.386, 18.615], [10.275, 5.132, 14.756], [0.547, 6.392, 16.99], [4.163, 5.896, 12.703], [0.42, 4.787, 21.216], [6.097, 8.314, 19.167], [1.786, 8.285, 22.687], [6.108, 6.533, 16.946], [0.851, 8.231, 19.022], [8.333, 10.032, 22.319], [7.035, 1.287, 22.698], [9.9, 1.52, 17.041], [2.735, 4.583, 17.648], [4.226, 4.779, 22.737], [0.419, 8.287, 21.212], [5.667, 8.284, 21.218], [8.406, 1.258, 18.528], [5.941, 1.109, 18.939], [0.762, 4.734, 19.218], [3.727, 5.504, 15.383], [10.105, 10.007, 17.572], [3.364, 1.787, 18.548], [3.82, 0.723, 15.346], [10.157, 0.874, 15.144], [1.796, 1.248, 14.863], [8.418, 0.49, 13.762], [8.29, 4.42, 15.067], [4.294, 8.473, 15.556], [8.541, 8.258, 15.502], [9.29, 2.802, 13.259], [4.23, 9.845, 13.834], [3.397, 8.415, 12.736]]}, "structure_after_r2SCAN": {"cell_angstrom": [10.5, 10.5, 28.0], "elements": "O Si Si O O Si Si O O Si O O O O O O Si Si O O O O O Si O O O O O Si O O Si Si Si O O O O O Si O Si O O Si O Si O O O O O O Si Si Si O Si O Si O O O O O Si Si Si O O O O O Hf O O O O O Hf O Hf O Hf O O O O Hf O O O O O Hf O Hf Hf O Hf O O Hf Hf O O O O Hf O O Hf O O Hf Hf O Hf Hf O Hf Hf O O O Hf O O O O Hf O Hf O O Hf Hf O O O O O O O O Sc Nd Nd O O O Sc O", "tags": "1000100101101101111100110000111110100111001011001001100111001011001001112222122121212212112222211222212112121122122112121111112121122112221111111111111111", "positions_angstrom": [[1.277, 1.644, 10.671], [0.858, 0.258, 6.644], [0.683, 7.931, 6.296], [0.767, 7.976, 7.926], [7.233, 4.071, 12.31], [5.648, 7.048, 6.55], [1.409, 3.101, 6.709], [5.416, 4.035, 13.983], [6.904, 7.275, 5.498], [4.981, 1.501, 10.583], [10.278, 10.103, 11.92], [8.52, 2.298, 8.171], [6.595, 1.748, 13.512], [7.867, 9.456, 11.546], [2.857, 6.079, 8.015], [5.127, 0.052, 11.4], [4.945, 5.604, 13.875], [6.027, 3.06, 12.852], [9.552, 7.425, 11.152], [1.738, 9.43, 10.404], [10.346, 3.455, 6.45], [1.143, 9.414, 5.762], [2.219, 0.355, 12.767], [9.362, 9.032, 10.998], [4.306, 6.373, 5.894], [8.108, 4.556, 6.95], [7.948, 8.412, 7.583], [8.141, 2.042, 5.698], [5.487, 7.824, 11.235], [7.525, 2.517, 9.415], [9.541, 4.764, 11.277], [0.689, 5.941, 9.65], [4.007, 7.256, 11.684], [8.178, 8.204, 5.962], [6.214, 9.262, 11.186], [1.36, 10.481, 8.166], [1.685, 6.778, 5.768], [3.638, 1.731, 9.721], [6.435, 9.396, 9.564], [3.431, 7.215, 17.383], [8.206, 0.493, 6.252], [6.148, 6.028, 7.698], [8.73, 3.507, 11.884], [6.993, 0.261, 7.346], [4.99, 2.699, 11.666], [1.324, 0.165, 11.446], [1.627, 2.932, 8.296], [8.802, 3.104, 6.775], [9.828, 9.386, 9.5], [5.395, 8.51, 7.28], [6.852, 3.969, 9.201], [8.456, 2.38, 10.734], [3.086, 6.809, 10.421], [9.749, 0.4, 6.766], [2.838, 5.842, 6.422], [2.258, 2.619, 9.754], [9.694, 6.028, 10.282], [5.462, 3.249, 16.759], [6.639, 9.308, 8.015], [1.596, 1.596, 6.076], [3.324, 8.609, 16.509], [2.412, 4.269, 6.136], [6.148, 9.354, 13.422], [6.269, 1.539, 9.618], [9.667, 7.594, 5.772], [8.064, 9.692, 5.257], [2.31, 5.702, 9.547], [0.899, 9.18, 9.017], [7.376, 5.182, 8.267], [8.519, 5.976, 9.146], [3.589, 9.893, 17.535], [2.574, 4.186, 10.16], [4.571, 6.662, 20.541], [4.241, 8.412, 22.352], [3.092, 10.162, 21.926], [7.05, 4.912, 22.306], [5.668, 5.093, 18.699], [9.494, 8.415, 22.349], [7.092, 10.166, 20.346], [0.544, 1.496, 18.758], [0.429, 1.412, 20.819], [1.916, 3.328, 14.378], [5.685, 4.912, 20.827], [7.998, 4.865, 17.536], [3.095, 3.162, 21.923], [1.798, 4.918, 22.302], [1.74, 8.964, 16.199], [7.098, 6.656, 20.344], [6.42, 10.086, 16.433], [7.331, 10.054, 18.226], [4.568, 3.162, 20.533], [4.567, 10.165, 20.541], [9.82, 6.666, 20.536], [1.796, 1.412, 22.292], [9.493, 4.918, 22.352], [1.562, 10.287, 18.067], [1.56, 1.314, 16.627], [8.348, 6.663, 21.929], [5.684, 1.415, 20.831], [9.491, 1.408, 22.347], [8.347, 3.164, 21.934], [8.494, 8.081, 17.68], [1.843, 3.166, 20.34], [4.624, 1.188, 16.891], [6.476, 8.329, 15.108], [7.099, 3.163, 20.348], [0.281, 3.496, 16.67], [9.819, 3.166, 20.544], [8.131, 2.587, 16.117], [10.016, 8.363, 16.369], [9.813, 10.163, 20.531], [7.052, 8.412, 22.298], [1.747, 3.086, 18.194], [1.843, 10.16, 20.339], [1.848, 6.662, 20.339], [7.186, 3.036, 17.953], [7.18, 6.624, 18.254], [4.238, 1.417, 22.352], [1.134, 4.773, 15.382], [3.095, 6.662, 21.927], [6.304, 6.483, 14.098], [4.627, 5.199, 16.923], [1.664, 6.526, 18.222], [10.051, 5.29, 14.453], [0.544, 6.591, 16.565], [4.274, 5.848, 12.444], [0.434, 4.917, 20.825], [6.155, 8.438, 18.769], [1.8, 8.414, 22.296], [6.078, 6.709, 16.585], [0.854, 8.365, 18.658], [8.347, 10.162, 21.928], [7.049, 1.417, 22.307], [9.874, 1.623, 16.716], [2.682, 4.746, 17.27], [4.24, 4.908, 22.346], [0.433, 8.416, 20.821], [5.681, 8.414, 20.827], [8.413, 1.387, 18.241], [5.954, 1.205, 18.535], [0.72, 4.876, 18.817], [3.873, 5.683, 15.081], [10.083, 10.119, 17.267], [3.399, 2.014, 18.176], [3.811, 0.864, 15.031], [10.222, 0.886, 14.879], [1.804, 1.425, 14.597], [8.443, 0.501, 13.572], [8.082, 4.484, 14.864], [4.345, 8.636, 15.262], [8.555, 8.649, 14.996], [9.246, 2.793, 13.2], [4.141, 9.941, 13.52], [3.363, 8.36, 12.626]]}, "notes_on_the_results": {"known_limit": "Where our DFT code holds a lanthanide's 4f shell in the core, it uses pslibrary's PAW files with an added f projector. That projector was set by agreement with VASP, so a repeat in VASP isn't wholly independent. "}, "run_times": ["melt and quench of 2 cells with the learned potential PET-MAD, 64 runs (154 atoms): 2,997 to 4,966 s each on 4 vCPUs (AMD EPYC, Intel Xeon).", "r²SCAN relaxation in our DFT code, 128 runs (154 atoms): 98 to 805 s each on 16 vCPUs (AMD EPYC, Intel Xeon).", "HSE06 single point in our DFT code, 4 runs (154 atoms): 372 to 585 s each on 16 vCPUs (AMD EPYC)."]}